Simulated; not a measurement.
{"formula": "Ca2GaVO6", "space_group": "P2_1/c", "property": "spin–orbit splittings at the band edges", "method": {"name": "r²SCAN with spin–orbit coupling", "program": "dft", "known_error": "In our tests on 11 semiconductors with no atom heavier than tellurium, r²SCAN's split-off energies were typically 5% under the measured ones (in Carrier and Wei, arXiv:cond-mat/0403409), while its gaps are usually too narrow, and its spin splittings have had only one test against measurement (Sakano et al., arXiv:1205.3005)."}, "notes": ["The bands, and so the gap, were made self-consistent with spin–orbit coupling, with no atom moved.", "The crystal has an inversion, which with time reversal keeps every level twofold, so no band's spins are split.", "Coordinates of k are in the reciprocal axes of the conventional cell.", "The remaining notes are on the crystal's structure and ground state.", "In our tests on thirteen oxides of pentavalent V, the gap in r²SCAN was from 13% narrower than the measured one to 30% wider, and more often wider."], "values": {"r²SCAN_gap_without_the_coupling_eV": 2.2, "r²SCAN_gap_with_the_coupling_eV": 2.2, "valence_top_at": "near k = (0.29, 0.25, −0.25)", "conduction_bottom_at": "Γ", "valence_spin_splitting_meV": 0, "valence_spin_splitting_coefficient_α_eV_Å": 0, "conduction_spin_splitting_meV": 0, "conduction_spin_splitting_coefficient_α_eV_Å": 0}, "structure": {"cell": {"a": 5.296, "b": 5.364, "c": 9.187, "beta": 125.14}, "sites": [["Ca", "4e", 0.2575, 0.0406, 0.7494], ["Ga", "2a", 0, 0, 0], ["V", "2d", 0.5, 0, 0.5], ["O", "4e", 0.1854, 0.0148, 0.2564], ["O", "4e", 0.2547, 0.7058, 0.0365], ["O", "4e", 0.3333, 0.2181, 0.0378]], "relaxed_in": "r²SCAN", "starting_structure": "a calculated one from the Alexandria database"}, "ground_state": {"method": "r²SCAN", "program": "dft", "energy_above_hull_meV_per_atom": 65, "magnetic_order": "none"}, "notes_on_the_results": {"notes": ["Without the coupling, neither edge is a threefold level that lies clear of the other bands, so no split-off energy is given."]}, "run_times": {"this_property": ["r²SCAN+SOC single point with band energies (20 atoms, 48 k-points, with a search for the band edges over many further k-points): 18 s on 16 vCPUs (AMD EPYC)."]}}